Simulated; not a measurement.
{"formula": "LiTaO3", "space_group": "C2/m", "property": "relaxed structure and formation energy", "method": {"name": "r²SCAN", "program": "dft", "known_error": "On oxides and halides in our tests, it missed measured formation enthalpies by 0.07 eV per atom and volumes by 1% on average. Its competing phases and elements may have used any of our builds. Put on one zero, their energies agreed within 0.13 meV per atom in nine of ten, but about one magnetic run in fifty ended in another state."}, "notes": ["A learned potential took the relaxation's first steps, and DFT finished it. No distortion of lower symmetry was looked for, except any that an order of spins or orbitals brings, so the crystal may be unstable against one.", "The values with spin–orbit coupling rest on a further run, with no atom moved. All the others leave it out.", "The hull is built from a list of measured and predicted phases of these elements, in the same method. Most of those were relaxed by a learned potential and then loosely by DFT, which in a few left the potential's cell as it was.", "In our tests the cohesive energies of 22 transition metals missed by 0.4 eV per atom on average, and a compound carries its elements' errors in proportion.", "A label such as Li1 counts that element's sites, in the structure's order.", "The formation energy is relative to bcc Li, bcc Ta and O₂ molecules.", "In a wide-gap oxide of Ti, V, Nb, Ta, Mo or W, the gap in r²SCAN is typically 0 to 15% below the measured edge of absorption, by our tests."], "structure": {"cell": {"a": 9.32, "b": 8.351, "c": 6.159, "beta": 91.54}, "sites": [["Li", "4g", 0, 0.1858, 0], ["Li", "4i", 0.1849, 0, 0.6753], ["Ta", "4h", 0, 0.3051, 0.5], ["Ta", "4i", 0.2581, 0, 0.2266], ["O", "4i", 0.1547, 0, 0.9716], ["O", "4i", 0.3687, 0, 0.5572], ["O", "8j", 0.1, 0.3291, 0.7911], ["O", "8j", 0.1286, 0.1555, 0.3816]], "relaxed_in": "r²SCAN", "before_relaxation": {"source": "a guess, made by putting other elements into another crystal's structure, and relaxing or resizing it with learned potentials", "space_group": "C2/m", "cell": {"a": 9.293, "b": 8.199, "c": 6.306, "beta": 90}, "sites": [["Li", "4g", 0, 0.1803, 0], ["Li", "4i", 0.1841, 0, 0.6773], ["Ta", "4h", 0, 0.3043, 0.5], ["Ta", "4i", 0.2628, 0, 0.2284], ["O", "4i", 0.1648, 0, 0.9764], ["O", "4i", 0.3678, 0, 0.5543], ["O", "8j", 0.0947, 0.325, 0.7853], ["O", "8j", 0.1322, 0.1555, 0.3811]]}}, "values": {"formation_energy_eV_per_atom": -2.884, "energy_above_hull_meV_per_atom": 62, "cohesive_energy_eV_per_atom": 6.5, "band_gap_eV": 4.13, "gap_is_direct": false, "least_direct_gap_eV": 4.18, "density_g_per_cm3": 6.54, "volume_Å3_per_atom": 11.98, "magnetic_order": "none", "formation_energy_with_spin_orbit_eV_per_atom": -2.881, "band_gap_with_spin_orbit_eV": 4.1, "least_direct_gap_with_spin_orbit_eV": 4.16, "dimensions_of_bonding": 3, "is_polar": false, "nearest_neighbours_Å": {"Ta–O": 1.82, "Li–O": 1.85}, "neighbours": {"Li1": "6 O (2 at 2.01, 2 at 2.13 and 2 at 2.62 Å)", "Li2": "4 O (1 at 1.85, 1 at 1.88 and 2 at 2.28 Å, the nearest two 123° apart) [LiO₄, with angles of 70, 83, 123 and 138°]", "Ta1 and Ta2": "6 O at 1.82 to 2.26 Å [TaO₆ octahedron, uneven bonds, angles 76 to 107°]", "O1": "1 Ta at 1.82 Å and 3 Li (1 at 1.85 and 2 at 2.13 Å)", "O2": "1 Li at 1.88 Å and 3 Ta (2 at 2.07 and 1 at 2.26 Å)", "O3": "2 Ta at 1.95 and 2.01 Å and 1 Li at 2.01 Å", "O4": "2 Ta at 1.89 and 2.03 Å (175° apart) and 2 Li at 2.28 and 2.62 Å"}, "shortest_distances_of_other_pairs_Å": {"Li–Ta": 2.86, "Li–Li": 3.09, "Ta–Ta": 3.22}, "lowest_mixture_of_other_formulas": [{"formula": "LiTa3O8", "space_group": "C2/c", "share_of_atoms": 0.6, "formation_energy_eV_per_atom": -3.04, "structure_is_from": "the Materials Project"}, {"formula": "Li3TaO4", "space_group": "C2/c", "share_of_atoms": 0.4, "formation_energy_eV_per_atom": -2.71, "structure_is_from": "the Materials Project"}], "energy_above_that_mixture_meV_per_atom": 24}, "measured": ["Measured on LiTaO3 (R3c): band gap 4.7 eV.", "Measured on LiTaO3 (R3c): band gap 4.6 eV.", "Measured on LiTaO3 (R3c): band gap 4.71 eV (UV absorption edge).", "Measured on LiTaO3 (3m, R3c): density 7.45 g/cm³ (single crystal).", "Measured on LiTaO3 (R3c): density 7.43 g/cm³.", "Measured on LiTaO3 (R3c): density 7.454 g/cm³.", "Measured on LiTaO3 (hexagonal, R3c): formation enthalpy -1419.2 kJ/mol (298 K).", "Measured on LiTaO3 (hexagonal, R3c): formation enthalpy -1419.2 kJ/mol, or -2.9418 eV/atom (298 K).", "Measured on LiTaO3 (rhombohedral, R3c): formation enthalpy -1416 kJ/mol, or -2.935 eV/atom (powder, 298 K, oxide melt solution calorimetry with thermochemical cycle).", "Measured on LiTaO3 (R3c): smallest direct gap 4.9 eV (298 K).", "Measured on LiTaO3 (R3c): volume 10.56 Å³/atom (diffraction)."], "notes_on_the_results": {"notes": ["Through its 6 O, Li1 shares edges with 1 Li and 4 Ta, and corners with 4 Li (Li–O–Li 102 to 149°) and 2 Ta. Through its 4 O, Li2 shares a face with 1 Ta, and corners with 4 Li (Li–O–Li 102 to 149°) and 5 Ta. Through its 6 O, Ta1 shares edges with 2 Li and 3 Ta, and corners with 4 Li and 2 Ta (Ta–O–Ta 175°). Through its 6 O, Ta2 shares a face with 1 Li, edges with 2 Li and 2 Ta, and corners with 3 Li and 2 Ta (Ta–O–Ta 175°).", "The crystal lies 62 meV per atom above another structure of this formula, a measured one (COD 2101846) in space group R3c. That structure has a formation energy of −2.946 eV per atom and 10.5 Å³ per atom, and is listed with 10 atoms in its primitive cell. On its own mesh of k-points, that structure's gap is 4.4 eV in r²SCAN.", "The relaxed crystal is itself among the listed phases, one built by analogy with a form of RbTaO₃.", "No moments survive from a start with parallel spins.", "The band gap is indirect, from Γ to the zone-boundary point k = (1, 0, 0). The least direct gap lies at the zone-boundary point k = (1, 0, 0). Here k is in the reciprocal axes of the conventional cell."]}, "run_times": {"relaxation_and_ground_state": ["The learned potential PET-MAD, first guess at the structure, which DFT may not use (20 atoms): 10 s on 4 vCPUs (Intel Xeon).", "r²SCAN single point, 2 runs (20 atoms): 7 s (30 k-points) and 14 s (36 k-points, spin-polarised) on 4 vCPUs (AMD EPYC).", "r²SCAN single point (20 atoms, 144 k-points): 7 s on 16 vCPUs (AMD EPYC).", "r²SCAN relaxation (20 atoms, 36 k-points, 7 steps): 8 s on 16 vCPUs (AMD EPYC).", "r²SCAN single point with band energies (20 atoms, 36 k-points, bands at 98 k-points): 8 s on 16 vCPUs (Intel Xeon).", "r²SCAN single point with band energies, 2 runs (20 atoms, 36 k-points): 10 s (bands at 20 k-points) and 11 s (bands at 15 k-points) on 4 vCPUs (AMD EPYC).", "r²SCAN+SOC single point with band energies (20 atoms, 30 k-points, bands at 12 k-points): 11 s on 16 vCPUs (AMD EPYC).", "Together these used 13 vCPU-minutes."]}}